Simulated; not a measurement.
{"formula": "Tl3VBr7", "space_group": "C2", "property": "relaxed structure and formation energy", "method": {"name": "r²SCAN+U+rVV10 (U = 1 eV on V)", "program": "our DFT code", "known_error": "On oxides and halides with a U in our tests, it missed measured formation enthalpies by 0.03 eV per atom and volumes by 2% on average. Its competing phases and elements may have used any of our builds. Put on one zero, their energies agreed within 0.13 meV per atom in nine of ten, but about one magnetic run in fifty ended in another state."}, "notes": ["A learned potential took the relaxation's first steps, and DFT finished it. No distortion of lower symmetry was looked for, except any that an order of spins or orbitals brings, so the crystal may be unstable against one.", "The values with spin–orbit coupling rest on a further run, with no atom moved and the spins started along c. All the others leave it out. In our tests on six compounds, our DFT code and VASP differed by 0.01 eV per atom on average in the coupling's effect on the formation energy.", "The hull is built from a list of measured and predicted phases of these elements, in the same method. Most of those were relaxed by a learned potential and then loosely by DFT, which in a few left the potential's cell as it was.", "The energies of the metals with a U, and of O₂, F₂ and Cl₂, each have a shift that is fitted to measured formation enthalpies.", "A label such as Tl1 counts that element's sites, in the structure's order.", "The formation energy is relative to hcp Tl, V's fitted energy and solid Br₂.", "Our list of phases has no other structure of this formula, so none was compared.", "r²SCAN+U+rVV10 can choose the wrong magnetic order, or give one to a crystal that really has none."], "caution": "Some of these results are doubtful; see the notes after them.", "structure": {"cell": {"a": 9.19, "b": 10.564, "c": 7.167, "beta": 102.05}, "sites": [["Tl", "2a", 0, 0, 0], ["Tl", "2a", 0, 0.448, 0], ["Tl", "2b", 0, 0.6835, 0.5], ["V", "2b", 0, 0.2319, 0.5], ["Br", "2a", 0, 0.7196, 0], ["Br", "4c", 0.1599, 0.2333, 0.2429], ["Br", "4c", 0.1665, 0.4046, 0.6785], ["Br", "4c", 0.1694, 0.0659, 0.676]], "relaxed_in": "r²SCAN+U+rVV10 (U = 1 eV on V)", "before_relaxation": {"source": "a calculated one from the Alexandria database", "space_group": "Cm", "cell": {"a": 11.181, "b": 9.895, "c": 8.15, "beta": 117.49}, "sites": [["Tl", "2a", 0, 0, 0], ["Tl", "4b", 0.0108, 0.2928, 0.5359], ["V", "2a", 0.5011, 0, 0.0294], ["Br", "2a", 0.3435, 0, 0.1685], ["Br", "2a", 0.663, 0, 0.8893], ["Br", "2a", 0.983, 0, 0.614], ["Br", "4b", 0.1384, 0.3181, 0.2456], ["Br", "4b", 0.3627, 0.1786, 0.8001]]}}, "values": {"formation_energy_eV_per_atom": -0.872, "energy_above_hull_meV_per_atom": 63, "band_gap_eV": 0.0, "states_at_fermi_level_per_eV_per_atom": 0.11, "unenhanced_sommerfeld_coefficient_mJ_per_K2_per_mol_of_atoms": 0.27, "density_g_per_cm3": 5.97, "volume_Å3_per_atom": 30.93, "magnetic_order": "ferromagnetic", "kind_of_order_is_decided_in_this_method": false, "net_moment_μB_per_formula_unit": 1.05, "formation_energy_with_spin_orbit_eV_per_atom": -0.827, "band_gap_with_spin_orbit_eV": 0.0, "states_at_fermi_level_with_spin_orbit_per_eV_per_atom": 0.12, "dimensions_of_bonding": 3, "is_polar": true, "nearest_neighbours_Å": {"V–Br": 2.5, "Tl–Br": 2.87}, "neighbours": {"Tl1": "5 Br (1 at 2.96, 2 at 3.13 and 2 at 3.19 Å) [2 more Br at 3.57 Å]", "Tl2": "5 Br (1 at 2.87, 2 at 3.04 and 2 at 3.05 Å) [2 more Br at 3.64 Å]", "Tl3": "8 Br at 3.32 to 3.74 Å [2 more Br at 4.26 Å]", "V": "6 Br (2 at 2.50, 2 at 2.55 and 2 at 2.59 Å) [VBr₆ octahedron]", "Br1": "4 Tl (1 at 2.87, 1 at 2.96 and 2 at 3.60 Å, the nearest two 180° apart)", "Br2": "1 V at 2.59 Å and 3 Tl (1 at 3.04, 1 at 3.19 and 1 at 3.32 Å)", "Br3": "1 V at 2.55 Å and 2 Tl at 3.05 and 3.44 Å", "Br4": "1 V at 2.50 Å and 3 Tl (1 at 3.13, 1 at 3.64 and 1 at 3.74 Å)"}, "lowest_mixture_of_other_formulas": [{"formula": "Tl2Br3", "space_group": "C2/c", "share_of_atoms": 0.455, "formation_energy_eV_per_atom": -0.826, "structure_is_from": "the Materials Project"}, {"formula": "Tl3V2Br9", "space_group": "P6_3/mmc", "share_of_atoms": 0.424, "formation_energy_eV_per_atom": -1.018, "structure_is_by_analogy": true}, {"formula": "VBr3", "space_group": "P-1", "share_of_atoms": 0.121, "formation_energy_eV_per_atom": -1.048, "structure_is_by_analogy": true}], "energy_above_that_mixture_meV_per_atom": 63}, "notes_on_the_results": {"notes": ["The states at the Fermi level are averaged over about 0.1 eV. Its bands overlap so little that this average may be what gives it most of them, so they and the Sommerfeld coefficient are only rough.", "The crystal's relaxation moved far from the starting structure.", "The crystal's relaxation began in space group Cm with 11 atoms in the primitive cell, and didn't keep that symmetry.", "Through its 5 Br, Tl1 shares edges with 1 Tl and 2 V, and corners with 7 Tl (Tl–Br–Tl 96 to 180°). Through its 5 Br, Tl2 shares edges with 3 Tl and 2 V, and corners with 3 Tl (Tl–Br–Tl 136 to 180°). Through its 8 Br, Tl3 shares edges with 2 Tl and 3 V, and corners with 10 Tl. Through its 6 Br, V shares edges with 7 Tl.", "The magnetic order is undecided, since the lowest states are too close to rank with confidence.", "Occupations of the d shells' natural orbitals, out of 1 for each spin, with U = 1 eV on V: V, majority 0.97, 0.95, 0.38, 0.27, 0.18 and minority 0.26, 0.23, 0.10, 0.07 × 2.", "The electrons with a U may settle in several states, and this is the lowest that a search found in this cell.", "It has no gap, as the valence and conduction bands overlap, by at least 0.12 eV.", "With spin–orbit coupling it has no gap, as the valence and conduction bands, of both spins together, overlap by at least 0.13 eV. Without it there is none, as they overlap by at least 0.12 eV. The two overlaps come from different k-points, so a change in them needn't all be the coupling's.", "The crystal comes out as a metal with its U, which suits insulators: a U favours moments, and an order of charges or orbitals that would open a gap can be missed."]}, "run_times": {"relaxation_and_ground_state": ["The learned potential PET-OMat, first guess at the structure, which DFT may not use (11 atoms): 11 s on 4 vCPUs (AMD EPYC).", "Our DFT code, r²SCAN+U+rVV10 single point, 4 runs (11 atoms, spin-polarised): from 31 s (18 k-points, light settings) to 62 s (24 k-points) on 4 vCPUs (Intel Xeon), summing to 2.8 min.", "Our DFT code, r²SCAN+U+rVV10 single point, 19 runs: from 12 s (11 atoms, 36 k-points, spin-polarised) to 98 s (44 atoms, 16 k-points, spin-polarised, light settings) on 16 vCPUs, summing to 9.9 min.", "Our DFT code, r²SCAN+U+rVV10 search for the lowest filling of the orbitals, 3 runs (11 atoms, spin-polarised, light settings): from 1.8 min (8 k-points) to 8.4 min (9 k-points) on 4 vCPUs (Intel Xeon), summing to 14 min.", "Our DFT code, r²SCAN+U+rVV10 relaxation, 6 runs (spin-polarised): from 80 s (11 atoms, 128 k-points, 5 steps) to 4.6 min (22 atoms, 160 k-points, 2 steps) on 16 vCPUs (Intel Xeon), summing to 14 min.", "Our DFT code, r²SCAN+U+rVV10 single point with band energies, 4 runs (11 atoms, 320 k-points, spin-polarised): from 71 s (bands at 36 k-points) to 2.6 min (bands at 370 k-points) on 16 vCPUs (Intel Xeon), summing to 7.5 min.", "Our DFT code, r²SCAN+U+rVV10 single point with density of states (11 atoms, 60 k-points, 480-point k-mesh for the density of states, spin-polarised): 32 s on 16 vCPUs (Intel Xeon).", "Our DFT code, r²SCAN+U+rVV10+SOC single point with density of states (11 atoms, 60 k-points, 480-point k-mesh for the density of states): 4.3 min on 16 vCPUs (Intel Xeon).", "Our DFT code, r²SCAN+U+rVV10+SOC single point with band energies (11 atoms, 60 k-points, bands at 16 k-points): 85 s on 16 vCPUs (Intel Xeon).", "Together these used 11 vCPU-hours."]}}